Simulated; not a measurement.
{"formula": "Ni4CoPdSe8", "space_group": "F-43m", "property": "magnetic ordering temperature, exchange couplings and magnons", "method": {"name": "r²SCAN linear response, with a classical Monte Carlo", "program": "The DFT code and UppASD 6.0.2"}, "notes": ["The spins are turned slightly, with all the electrons free to relax, and the energy is mapped on E = −Σ J e·e over pairs of unit vectors, so a positive J favours parallel spins.", "The Curie–Weiss temperature is much rougher than an ordering temperature, and can have the wrong sign where couplings compete.", "A coupling's neighbours are the number of such pairs that an atom of its first site has, on average.", "The remaining notes are on the crystal's structure and ground state.", "Without a U, r²SCAN can turn an insulating sulfide or selenide with moments into a metal, as r²SCAN did GaV₄S₈ in our tests, though most such metals had no gap in HSE06 either.", "r²SCAN can give a metal moments that are too large, or that the real one lacks, and can choose the wrong order."], "caution": "Some of these results are doubtful; see the notes after them.", "values": {"curie_temperature_K": 438, "mean_field_temperature_K": 497, "curie_weiss_temperature_K": 497, "model_keeps_the_order": true, "magnon_bandwidth_meV": 182, "mean_spins_by_hirshfeld_partitioning_μB": {"Co": 1.96}, "chief_couplings": [{"pair": "Co–Co", "distance_Å": 7.15, "neighbours": 12, "J_meV": 8.4}, {"pair": "Co–Co", "distance_Å": 10.11, "neighbours": 6, "J_meV": -2.4}, {"pair": "Co–Co", "distance_Å": 12.38, "neighbours": 24, "J_meV": 1.1}, {"pair": "Co–Co", "distance_Å": 14.3, "neighbours": 12, "J_meV": 0.8}]}, "structure": {"cell": {"a": 10.108}, "sites": [["Ni", "16e", 0.6247, 0.6247, 0.6247], ["Co", "4a", 0, 0, 0], ["Pd", "4c", 0.25, 0.25, 0.25], ["Se", "16e", 0.3885, 0.3885, 0.3885], ["Se", "16e", 0.8662, 0.8662, 0.8662]], "relaxed_in": "r²SCAN", "starting_structure": "a calculated one, made by putting other elements into a structure from the Materials Project or the Crystallography Open Database and relaxing it with the learned potential PET-OMat"}, "ground_state": {"method": "r²SCAN", "program": "dft", "energy_above_hull_meV_per_atom": 24, "magnetic_order": "ferrimagnetic"}, "notes_on_the_results": {"notes": ["In this calculation it is a metal. The moments on Ni (0.55 μB) and Pd (0.20 μB) count as induced, and not as spins. Induced moments are by Hirshfeld's partitioning. The spins of Co are given the atoms' own moments, by Hirshfeld's partitioning, since the DFT code's figure for the moment that turns with each is much smaller, or of the other sign. The magnons depend on that choice, and are rough.", "All of one atom's couplings add up to: Co +128 meV. The model fades them out between 12 and 24 Å, and each sum is of the faded ones, though the chief couplings are given whole.", "In the model this order is stable against every small turn, so no spiral, canting or other order lies lower.", "The magnons are from linear spin-wave theory without anisotropy, and the stiffness D of ħω = Dq² is 20800 meV Å². That is an exchange stiffness A of 6.0 pJ/m. The stiffness is for the crystal's own net moment, which is 0.09 times the sum of the model's spins. With the two so far apart, neither stiffness is given as a value. The higher magnons would be broadened by the electrons' spin flips.", "The response is on a k-mesh of 343 points, with a smearing of 0.1 eV.", "A metal's distant couplings converge slowly. In our test on 142 metals of up to 16 atoms, by the force theorem, a k-mesh 1.5 times as fine, with the couplings faded out by 36 Å, changed the mean-field temperature by a median 1%. It changed those stiffnesses and magnon speeds that we would give as values by a median 3%, and one in ten by over 14%, and it reversed the order's stability against small turns in 9 of the metals."]}, "run_times": {"this_property": ["r²SCAN single point (14 atoms, 4×4×4 k-mesh, spin-polarised, light settings): 24 s on 4 vCPUs (Intel Xeon).", "r²SCAN single point with exchange couplings (14 atoms, 7×7×7 k-mesh, spin-polarised): 32 min on 8 vCPUs (Intel Xeon).", "UppASD, classical Heisenberg Monte Carlo temperature scan with the model's ground state and spin waves (1 spin and 112 couplings per cell, supercells of some thousands of spins): 2.5 min on 2 vCPUs (AMD EPYC).", "Together these used 4.4 vCPU-hours."]}}